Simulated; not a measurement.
{"formula": "Rb(N2)(N3)", "space_group": "Pmmn", "property": "effective masses", "method": {"name": "r²SCAN+rVV10 without spin–orbit coupling or phonons, as the bare bands' conductivity masses, averaged over each edge's carriers at 300 K", "program": "The DFT code and BoltzTraP2 26.3.1"}, "notes": ["The layers lie in the ab plane.", "By the lengths of its bonds it only just counts as layered, so the mass within its layers needn't be that of separate sheets.", "A carrier's mass is the harmonic mean over directions.", "The distance to the next band is the least at one k-point, among the states within 0.1 eV of the edge.", "Values are capped at 50 mₑ. A heavier mass is only rough, and the interpolation's noise can make it far too light.", "Coordinates of k are in the reciprocal axes of the conventional cell.", "The remaining notes are on the crystal's structure and ground state.", "r²SCAN makes azides too stable beside N₂. So an azide can seem stable though the real one would release energy by giving off N₂.", "The gap in r²SCAN+rVV10 is typically 20 to 30% too narrow, by our tests."], "caution": "Some of these results are doubtful; see the notes after them.", "structure": {"origin_choice": 2, "cell": {"a": 4.479, "b": 6.219, "c": 7.998}, "sites": [["Rb", "2a", 0.25, 0.25, 0.1922], ["N", "2a", 0.25, 0.25, 0.8139], ["N", "4e", 0.25, 0.0609, 0.8144], ["N", "4e", 0.25, 0.6617, 0.4304]], "relaxed_in": "r²SCAN+rVV10", "starting_structure": "a calculated one from the Alexandria database"}, "values": {"electron_mass_mₑ": 4.7, "electron_masses_by_direction_mₑ": {"along b": 1.9, "along a": 9.6, "along c": "over 50"}, "electron_mass_within_layers_mₑ": 3.2, "electron_density_of_states_mass_mₑ": 9.5, "effective_density_of_conduction_states_at_300_K_per_cm3": 7.4e+20, "conduction_bottom_at": "near k = (0.19, 0, 0.5)", "distance_to_the_next_conduction_band_eV": 0.1, "hole_mass_mₑ": 3.9, "hole_masses_by_direction_mₑ": {"along b": 2.8, "along c": 4.4, "along a": 5.2}, "hole_mass_within_layers_mₑ": 3.6, "hole_density_of_states_mass_mₑ": 3.7, "effective_density_of_valence_states_at_300_K_per_cm3": 1.8e+20, "valence_top_at": "zone-boundary point k = (0, 0, 0.5)", "distance_to_the_next_valence_band_eV": 0.0}, "ground_state": {"method": "r²SCAN+rVV10", "program": "dft", "energy_above_hull_meV_per_atom": 20, "magnetic_order": "none"}, "notes_on_the_results": {"notes": ["Electrons, whose edge lies at a point near k = (0.19, 0, 0.5): 1.91 mₑ along b, 9.61 along a and 250 along c, with a harmonic mean of 4.74. Within the layers the mass runs from 1.91 mₑ along b to 9.61 along a, with a harmonic mean of 3.18. Their density-of-states mass, with all bands and valleys, is 9.51 mₑ. At the edge's own wavevector, the next band lies 0.40 eV higher. Among the states within 0.1 eV of the edge, that vertical distance falls to about 0.10 eV.", "The remaining notes are on the crystal's structure and ground state.", "The crystal's relaxation began in space group P2_1/m with 12 atoms in the primitive cell, and ended within 0.03 Å of the higher symmetry of space group Pmmn."], "on_the_method": {"known_error": "We have no test on bands as narrow as its electrons' and holes', whose masses depend strongly on the functional, and whose real carriers often hop as small polarons."}}, "run_times": {"this_property": ["r²SCAN+rVV10 single point with band energies, 5 runs (12 atoms, 40 k-points): from 8 s (bands at 73 k-points) to 17 s (bands at 320 k-points) on 16 vCPUs (Intel Xeon), summing to 61 s.", "r²SCAN+rVV10 single point with band energies (12 atoms, 40 k-points, bands at 1 k-point): 7 s on 4 vCPUs (Intel Xeon).", "BoltzTraP2, band interpolation and Boltzmann transport (12 atoms, 7 bands, 588 irreducible k-points): 7 s on 4 vCPUs (AMD EPYC).", "Together these used 17 vCPU-minutes."]}}